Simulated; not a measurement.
{"formula": "Ce3Au3Bi4", "space_group": "I-43d", "property": "refractive index and optical absorption", "method": {"name": "r²SCAN+rVV10 by independent particles, moved to HSE06's gap, without excitons, local fields, phonons or spin–orbit coupling", "program": "dft", "known_error": "We have no test on magnets, and in our tests on 54 other crystals with direct gaps over 1.2 eV, it missed the refractive index measured below the gap by 3% on average."}, "notes": ["Spin–orbit coupling, which is left out, splits a partly filled f shell, and may change the gap and this spectrum markedly.", "The onsets share the error of HSE06's gap. We have no test on such magnets, and in our tests on 44 magnetic insulators of 3d metals HSE06 missed the measured gap by 0.7 eV on average.", "Coordinates of k are in the reciprocal axes of the conventional cell.", "The remaining notes are on the crystal's structure and ground state.", "r²SCAN leaves the 4f electron of trivalent Ce at the Fermi level, which can make an insulator a metal. A partly filled 4f shell has several states in r²SCAN, and a calculation can end in one that is up to 0.1 eV per atom above the lowest.", "In our tests on intermetallic compounds and pnictides of trivalent Ce, HSE06 narrowed the gap in over a third, and widened it in most others. So the gap in r²SCAN+rVV10 can be too wide as well as too narrow.", "r²SCAN+rVV10 can choose the wrong magnetic order, or give one to a crystal that really has none."], "caution": "Some of these results are doubtful; see the notes after them.", "structure": {"cell": {"a": 10.264}, "sites": [["Ce", "12a", 0.375, 0, 0.25], ["Au", "12b", 0.875, 0, 0.25], ["Bi", "16c", 0.0882, 0.0882, 0.0882]], "relaxed_in": "r²SCAN+rVV10", "starting_structure": "a calculated one from the Materials Project"}, "values": {"refractive_index_at_long_wavelengths": 5.05, "electronic_permittivity": 25.5, "refractive_index_at_589_nm": 4.57, "abbe_number": null, "onset_of_direct_absorption_at_1_per_μm_eV": 0.92, "onset_above_band_gap_eV": 0.09, "onset_of_direct_absorption_at_10_per_μm_eV": 1.14, "direct_absorption_at_589_nm_per_μm": 75, "efficiency_of_an_ideal_solar_cell_0.5_μm_thick_by_direct_absorption_percent": 25.9}, "ground_state": {"method": "r²SCAN+rVV10", "program": "dft", "energy_above_hull_meV_per_atom": 0, "magnetic_order": "antiferromagnetic", "kind_of_order_is_decided_in_this_method": false}, "notes_on_the_results": {"notes": ["Every transition is moved up by 0.33 eV, which makes the least direct gap 0.84 eV, as in HSE06. That is also its band gap, to within 0.02 eV.", "The transition across r²SCAN+rVV10's least direct gap, at a point near k = (0.58, 0.02, 0), is weak: its Kane energy 2|p|²/m is 0.02 eV, as a mean over polarisations. The first transition at that point whose mean Kane energy is 1 eV or more lies 0.47 eV higher.", "The polarisations' onsets lie close together: their spread, from where one reaches 1 per μm to where all do, is 0.02 eV.", "Up to 8 eV, the mean ε₂, smoothed by 0.1 eV, has a peak of 35 at 1.9 eV.", "Light of 589 nm lies above the direct gap, so the index there is the real part of a complex one, which we haven't tested and which can change fast with the wavelength. The mean index doesn't rise from 656 nm to 486, where it is 5.35 and 4.07, so it has no Abbe number.", "Sunlight (AM1.5G) offers 52.8 mA/cm² above the band gap of 0.83 eV, of which a film 500 nm thick on a mirror, with no reflection at its front, absorbs 51.5. With only the radiative loss of a perfect absorber with that gap, a film's efficiency would be 25.9%.", "In a magnet one shift for all transitions is crude, and those within an ion's own shell, which colour many such crystals, are missing. Its magnetic order, with its orbitals, has less symmetry than the given structure, and so adds to any difference between polarisations. Domains, or warmth, would average that part out. With Bi, spin–orbit coupling could lower the edge by anything from almost nothing to about 1.2 eV, and no value from this spectrum is corrected for that. If p, d or f levels of Au and Bi form a band edge, spin–orbit coupling mixes them, which can brighten a weak or forbidden transition, though not one that parity forbids. r²SCAN+rVV10 misplaces the f levels of Ce, so the transitions from or to them are unreliable.", "The order of its spins splits polarisations that the given structure makes alike, so the spread of the onsets is unsure, and the birefringence may owe something to that order.", "The remaining notes are on the crystal's structure and ground state.", "The magnetic order is undecided, since the lowest states are too close to rank with confidence.", "The gap depends on the order: in r²SCAN+rVV10 and on the same k-points, another state, with a net moment of 1.0 μB per formula unit, has a gap that is 0.05 eV narrower.", "The magnetic order is in doubt, since the runs that ranked the orders may have filled the orbitals differently."]}, "run_times": {"this_property": ["HSE06 single point with band energies, with its SCF unconverged, 2 runs (20 atoms, 3×3×3 k-mesh, bands at 7 k-points, spin-polarised): 3.1 to 3.2 min each on 32 vCPUs (AMD EPYC).", "PBEsol+U single point, 2 runs (20 atoms, 2×2×2 k-mesh, spin-polarised): 53 s to 6.5 min each on 4 vCPUs (AMD EPYC).", "PBEsol+U search for the lowest filling of the orbitals (20 atoms, 2×2×2 k-mesh, spin-polarised, light settings): 2.5 min on 4 vCPUs (AMD EPYC).", "HSE06 single point with band energies (20 atoms, 3×3×3 k-mesh, bands at 7 k-points, spin-polarised): 59 min on 32 vCPUs (AMD EPYC).", "r²SCAN+rVV10 single point with independent-particle optics, with its SCF unconverged, 4 runs (20 atoms, 5×5×5 k-mesh, spin-polarised): from 12 min (1 k-point for the optics, 103 empty bands) to 27 min (169 empty bands) on 16 vCPUs (AMD EPYC), summing to 73 min.", "r²SCAN+rVV10 single point with independent-particle optics, 2 runs (20 atoms, 5×5×5 k-mesh, spin-polarised): 18 min (1 k-point for the optics, 103 empty bands) and 50 min (169 empty bands, k·p interpolation between the k-points) on 32 vCPUs.", "Together these used 91 vCPU-hours."]}}